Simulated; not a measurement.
{"formula": "CdSe", "space_group": "F-43m", "property": "barrier to an atom's migration", "of": {"atom": "Se", "mechanism": "interstitial", "path": "the easiest that leads in all three directions"}, "method": {"name": "r²SCAN+rVV10 in a supercell, on paths from nudged elastic bands in the learned potential PET-MAD", "program": "The DFT code, with UPET 0.3.1 and ASE 3.30 for the paths", "known_error": "For insulators' own interstitials we have compared only four barriers with measurements, and plain r²SCAN was 0.2 to 0.4 eV too low for F in three fluorites, and 0.06 for Ag in AgBr."}, "notes": ["The barrier is the least energy, above the lowest form of one isolated interstitial, at which the hops that were found join into one network in three directions. The energy to make the interstitial, its binding to other defects, and zero-point motion are left out.", "The supercell has 54 atoms and repeats every 12.9 Å, with the crystal's lattice held. The supercell is neutral, but its interstitial may pass charge to the crystal's bands, and a real one may be charged.", "The potential's own values, the hops' lengths, the neighbours at the saddle and the size corrections come from structures that the learned potential PET-MAD relaxed and DFT didn't. The potential was trained on r²SCAN.", "Each energy has its own size correction, for the strain between the defect and its periodic copies, which the potential finds in a cell of 324 atoms.", "The limiting hop is that of DFT's path, and needn't be the one that sets the potential's own barrier.", "For such a defect a potential can be much farther from DFT than for a simple ion in a salt.", "Fixed settings of the search for hops, unless a run says otherwise: BFGS relaxes the defect's forms to 0.015 eV/Å or for 150 steps, whichever comes first. A band starts with 5 to 9 images between its ends, and has springs of 1 eV/Å² and the improved tangent. FIRE moves it to 0.3 eV/Å or for 25 steps, and then, with its top image climbing and looser limits for the others, to 0.04 eV/Å or for 80 steps. A band that passes a resting place is split there. A top image that hasn't settled is then moved on its own, by BFGS. A hop is given up if its ends relax to other places, if over 0.12 eV/Å is left on its top image, or if an atom jumps over 2.2 Å between images. In a larger cell BFGS relaxes each form and saddle to 0.01 eV/Å or for 110 steps, with a saddle kept from moving along its band. Any band still running 120 minutes into the search is stopped, and so is any relaxation at 180 minutes.", "Fixed settings of DFT's correction of a hop: it takes up to 10 quasi-Newton steps, which start from the potential's force constants and move no atom over 0.2 Å. They end once the next is predicted to change the energy by under 0.02 eV, or 0.06 after the last that is allowed, and that change is added. A saddle whose first forces reach 0.15 eV/Å (rms) is also tested by a step off it, if any step is left."], "caution": "Some of these results are doubtful; see the notes after them.", "structure": {"cell": {"a": 6.101}, "sites": [["Cd", "4a", 0, 0, 0], ["Se", "4c", 0.25, 0.25, 0.25]], "relaxed_in": "r²SCAN+rVV10", "starting_structure": "a calculated one from the Materials Project"}, "values": {"barrier_in_all_three_directions_eV": 0.23, "hops_calculated_in_DFT": [{"between": "two like forms of the interstitial", "atoms_move_by_Å": [1.88, 1.29, 1.29], "saddle_above_the_lowest_form_eV": 0.22}, {"between": "two like forms of the interstitial", "length_Å": 1.8, "direction": "along ⟨110⟩", "saddle_above_the_lowest_form_eV": 0.23}], "neighbours_of_the_atom_that_moves_farthest": {"at_the_limiting_saddle": "2 Cd at 2.57 to 2.64 Å and 1 Se at 2.33 Å", "nearest_other_atom_there": "Se at 3.58 Å", "nearest_Cd_there_had_they_not_moved": "2.15 to 2.21 Å"}, "size_correction_in_the_barrier_eV": -0.08, "by_the_learned_potential_alone": {"barrier_in_all_three_directions_eV": 0.25, "energies_along_the_limiting_hop_without_size_correction_eV": [0.0, 0.04, 0.16, 0.28, 0.19, 0.06, 0.02], "limiting_hop_bows_by_Å": 0.4}}, "ground_state": {"method": "r²SCAN+rVV10", "program": "dft", "energy_above_hull_meV_per_atom": 0, "magnetic_order": "none"}, "notes_on_the_results": {"notes": ["As the potential relaxes it, without DFT, the interstitial is a pair of Se atoms 2.44 Å apart, in place of one on a site of Se.", "For the lowest interstitial, the limiting saddle and the other saddle, DFT's energy is that of a structure which the potential relaxed and DFT didn't, since DFT's forces on it were already small.", "The interstitial and the saddle were both started with a spin, and ended with none.", "On the potential's interstitial and saddle, r²SCAN+rVV10 found forces of 0.06 eV/Å (rms), so small that the energy to be gained by relaxing was only estimated.", "The easiest path, which crosses the crystal along ⟨110⟩, or along a like direction in a separate row, takes 0.22 eV, by a calculation that rests partly on structures which only the potential relaxed.", "In the supercell the potential has 0.28 eV for the saddle that limits its own easiest path, and on the same structures, with no atom moved, a second potential, PET-OMat, has 0.24 eV.", "The search follows a limited number of forms and hops, and can miss a lower path. Of 7 candidate hops, 4 were followed to a saddle, and 2 of those proved to be several hops in a row.", "The remaining notes are on the crystal's structure and ground state.", "At its size, the gap in r²SCAN+rVV10 is typically 20 to 40% too narrow, by our tests, and can be under half the real one."]}, "run_times": {"this_property": ["The learned potential PET-MAD, relaxations and nudged elastic bands for an interstitial's hops (55 atoms, at least 4 paths, minima and saddles relaxed again with 325 atoms): 3.9 min on 16 vCPUs (AMD EPYC).", "The learned potential PET-MAD, finite-difference Hessian to precondition DFT's steps, 3 runs (55 atoms): 45 to 53 s each on 4 vCPUs (AMD EPYC), summing to 2.4 min.", "r²SCAN+rVV10 single point, 3 runs (55 atoms, 1 k-point, spin-polarised): 21 to 28 s each on 16 vCPUs (AMD EPYC), summing to 75 s.", "Together these used 92 vCPU-minutes."]}}